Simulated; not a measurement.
{"formula": "Tl3Ba2UTe6", "space_group": "C2/m", "property": "magnetic ordering temperature, exchange couplings and magnons", "method": {"name": "r²SCAN+rVV10 fit to collinear orders' energies, with a classical Monte Carlo", "program": "The DFT code and UppASD 6.0.2", "known_error": "Our tests had too few crystals with such spins to give its error."}, "notes": ["The couplings are from the energies of collinear orders, with the relaxed crystal held. 10 runs were made, in cells of up to 24 atoms. The k-meshes have 18 to 24 points.", "The Curie–Weiss temperature is much rougher than an ordering temperature, and can have the wrong sign where couplings compete.", "With the same couplings, quantum spins S would have mean-field and Curie–Weiss temperatures (S + 1)/S times as large as these classical ones.", "The remaining notes are on the crystal's structure and ground state.", "A partly filled 5f shell has several states in r²SCAN, and a calculation can end in one that is up to 0.1 eV per atom above the lowest, with another gap and another ranking of the magnetic orders.", "The ground state's moments on uranium are the spins alone, without the orbital moments that spin–orbit coupling brings. The real moments on uranium, and their order, may be quite different, or they may vanish.", "With moments on an open 5f shell, the gap in r²SCAN+rVV10 was typically one to two thirds of HSE06's in our tests, both without spin–orbit coupling, which may narrow them.", "r²SCAN+rVV10 can choose the wrong magnetic order, or give one to a crystal that really has none."], "caution": "Some of these results are doubtful; see the notes after them.", "structure": {"cell": {"a": 8.35, "b": 14.288, "c": 8.277, "beta": 109.28}, "sites": [["Tl", "2a", 0, 0, 0], ["Tl", "4g", 0, 0.3297, 0], ["Ba", "4h", 0, 0.165, 0.5], ["U", "2d", 0, 0.5, 0.5], ["Te", "4i", 0.2876, 0, 0.7369], ["Te", "8j", 0.2219, 0.3536, 0.7261]], "relaxed_in": "r²SCAN+rVV10", "starting_structure": "a calculated one from the Alexandria database"}, "values": {"neel_temperature_K": null}, "ground_state": {"method": "r²SCAN+rVV10", "program": "dft", "energy_above_hull_meV_per_atom": 28, "magnetic_order": "antiferromagnetic"}, "notes_on_the_results": {"notes": ["The fit is too poor for any of the figures below to be given as a value. Such a misfit comes from couplings of more than two spins, from orbitals that are filled differently in different orders, or from longer couplings than could be fitted.", "They are fitted to E = −Σ J e·e over pairs of unit vectors, so a positive J favours parallel spins. There are 3 couplings, out to 8.3 Å, which take in those of longer bonds. Of the couplings, 2 are too small to tell from none, and taken as none. The fit misses the energies by 4.6 meV per spin, where those energies span 16 meV per spin. The spins are U 1.0 μB, as their shares of the net moment when all are parallel. Spin–orbit coupling is left out, and the functional describes the f moments of U badly, so what follows may be far from the truth.", "The chief couplings in meV, each with the first atom's number of such neighbours and how their spins lie: U–U −4.65 (2 at 8.28 Å, opposed).", "All of one atom's couplings add up to: U +9.30 meV. In such a sum each counts as positive where it favours this order. In the model, parallel spins lie 9.3 meV per spin above this order, with the structure held.", "In the model this order is stable against every small turn, so no spiral, canting or other order lies lower.", "In a classical Monte Carlo (UppASD) it orders at 1.2 K, against 36 K in mean field. Its couplings of over a twentieth of the strongest join the spins only into chains. The Monte Carlo's figure then rests on what little holds the order together, and on the shape of the sample that was simulated, so it isn't given as a value. Whether and where the real crystal orders would also depend on quantum fluctuations and on the anisotropy, which is left out. The Curie–Weiss temperature is −36 K for these classical spins.", "Magnons, by UppASD's linear spin-wave theory without anisotropy: their band is 19 meV wide, and long waves travel at 23 km/s in the fastest direction. The long waves' speed in the slowest direction couldn't be settled. But the long waves depend too much on distant couplings for that to be given as a value.", "The remaining notes are on the crystal's structure and ground state.", "The ground state's band edges weren't searched for again with spin–orbit coupling, so its gap with that may be too wide."]}, "run_times": {"this_property": ["r²SCAN+rVV10 single point, 10 runs (24 atoms, spin-polarised): from 33 s to 58 s (both of those: 24 k-points) on 16 vCPUs (Intel Xeon), summing to 7.0 min.", "UppASD, classical Heisenberg Monte Carlo temperature scan with the model's ground state and spin waves (2 spins and 2 couplings per cell, supercells of some thousands of spins): 25 s on 16 vCPUs (AMD EPYC).", "Together these used 2.0 vCPU-hours."]}}